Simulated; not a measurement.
{"formula": "Ca2MnB10", "space_group": "Pbam", "property": "altermagnetism and spin splitting", "method": {"name": "r²SCAN", "program": "The DFT code and BoltzTraP2 26.3.1", "known_error": "Its classing of a given order agreed with a second analysis for all 137 antiferromagnets in our tests, and r²SCAN overstated the largest splitting by 40% in the one metal that we set against photoemission (Yang et al., arXiv:2405.12575)."}, "notes": ["These values belong to the calculated collinear order, which may well not be the real one, and another order would have others.", "The remaining notes are on the crystal's structure and ground state.", "r²SCAN can give a metal moments that are too large, or that the real one lacks, and can choose the wrong order."], "caution": "Some of these results are doubtful; see the notes after them.", "structure": {"cell": {"a": 5.675, "b": 11.322, "c": 4.181}, "sites": [["Ca", "4g", 0.1865, 0.3596, 0], ["Mn", "2b", 0, 0, 0.5], ["B", "4h", 0.0399, 0.189, 0.5], ["B", "4h", 0.1227, 0.5432, 0.5], ["B", "4h", 0.154, 0.6981, 0.5], ["B", "8i", 0.2084, 0.1161, 0.2009]], "relaxed_in": "r²SCAN", "starting_structure": "a calculated one from the Alexandria database"}, "values": {"is_altermagnet": true, "largest_spin_moment_within_a_sphere_μB": 2.66, "wave_type": "d", "mean_splitting_in_the_top_1_eV_of_filled_states_eV": 0.057, "mean_splitting_in_the_bottom_1_eV_of_empty_states_eV": 0.049, "largest_splitting_in_those_filled_states_eV": 0.711, "largest_spin_polarisation_of_a_current_percent": null, "is_clearly_below_other_sorts_of_order": false, "best_other_order_less_best_altermagnet_meV_per_magnetic_atom": 3.3}, "ground_state": {"method": "r²SCAN", "program": "dft", "energy_above_hull_meV_per_atom": 58, "magnetic_order": "antiferromagnetic"}, "notes_on_the_results": {"notes": ["In the calculated order, spins are parallel out to 5.68 Å, and opposed in all of the Mn–Mn pairs at 6.33 Å and in none at 7.05 Å. The real crystal's pattern can be another.", "It is an altermagnet, of d-wave type. No translation or inversion takes one spin's atoms to the other's, but a twofold screw rotation does. So the two spins' bands are split, with a sign that changes across two surfaces through Γ. Of the orders that were searched, the best that isn't an altermagnet lies within 4 meV per Mn of it, which is too close to rank. That compares the best order of each sort on the structure and k-points of the search's rougher runs, and so leaves out what each gains by relaxing. An order that alternates from cell to cell is no altermagnet. For each of the 7 distinct ways to double the cell, the one that is most like this order was also run, with no atom moved from this order's own relaxed structure. The lowest of those, which alternates across the (110) planes, lies within 4 meV per Mn of it, which is too close to rank. The energy that is given for the best other order counts the lowest of the doubled cells too.", "The splittings leave out spin–orbit coupling, and are between each band and the same band of the other spin at its k-point. A mean splitting is over a mesh of 251 k-points that is skewed to keep off the planes where symmetry allows no splitting. The largest splitting found in the top 1 eV of the filled states is 0.71 eV, between −1.17 and −0.46 eV from the Fermi level, at a point near k = (0.14, 0.26, 0.02). Bands are paired in order of energy, which understates a splitting where they cross. By BoltzTraP2, at 300 K and with one relaxation time for both spins, a current is polarised by up to 21%, one way roughly along [2 1 0] and the other way roughly along [2 −1 0]. The k-mesh may not resolve this, with under 0.05 states per eV per atom at the Fermi level. The figure isn't given as a value. Here k is in the reciprocal axes of the conventional cell."]}, "run_times": {"this_property": ["r²SCAN single point with band energies (26 atoms, 324 k-points, bands at 125 k-points, spin-polarised): 34 s on 16 vCPUs (AMD EPYC).", "BoltzTraP2, band interpolation and Boltzmann transport for one spin (26 atoms, 5 bands, 204 irreducible k-points): 2 s on 16 vCPUs (Intel Xeon).", "r²SCAN single point, 8 runs (spin-polarised): from 15 s (26 atoms, 192 k-points) to 50 s (52 atoms, 96 k-points) on 16 vCPUs (AMD EPYC), summing to 4.3 min.", "Together these used 78 vCPU-minutes."]}}